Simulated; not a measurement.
{"formula": "WBrCl3", "space_group": "P-1", "property": "effective masses", "method": {"name": "r²SCAN+U+rVV10 without spin–orbit coupling or phonons, as the bare bands' conductivity masses, averaged over each edge's carriers at 300 K", "program": "The DFT code and BoltzTraP2 26.3.1"}, "notes": ["A carrier's mass is the harmonic mean over directions.", "The distance to the next band is the least at one k-point, among the states within 0.1 eV of the edge.", "Spin–orbit coupling on its heavy atoms can change the masses markedly.", "The moments are held in their order, which a real crystal may have lost at 300 K. Another order, even of nearly the same energy, can halve or double a heavy mass.", "Values are capped at 50 mₑ. A heavier mass is only rough, and the interpolation's noise can make it far too light.", "These masses can depend strongly on the U, and with the same U two codes differed by a quarter in one of our tests. Real carriers in such a crystal may hop as small polarons, which are left out.", "The remaining notes are on the crystal's structure and ground state.", "The magnetic orders were compared without spin–orbit coupling, which is strong on W, and can change which is lowest.", "r²SCAN+U+rVV10 can choose the wrong magnetic order, or give one to a crystal that really has none.", "With a U, an order of the d orbitals can distort a crystal far more than it really does."], "caution": "Some of these results are doubtful; see the notes after them.", "values": {"electron_mass_mₑ": 3.8, "electron_masses_by_direction_mₑ": {"along b": 1.3, "at 20° from a": 46, "at 7° from the normal to the ab plane": "over 50"}, "electron_density_of_states_mass_mₑ": 6.9, "effective_density_of_conduction_states_at_300_K_per_cm3": 4.6e+20, "distance_to_the_next_conduction_band_of_its_spin_eV": 0.09, "hole_mass_mₑ": 7.9, "hole_masses_by_direction_mₑ": {"at 6° from c": 3.4, "at 26° from [111]": 12, "at 8° from [1−10]": "over 50"}, "hole_density_of_states_mass_mₑ": 9.0, "effective_density_of_valence_states_at_300_K_per_cm3": 6.8e+20, "distance_to_the_next_valence_band_of_its_spin_eV": 0.11}, "structure": {"cell": {"a": 6.87, "b": 6.983, "c": 6.991, "alpha": 103.6, "beta": 115.73, "gamma": 108.1}, "sites": [["W", "2i", 0.2418, 0.0008, 0.2425], ["Br", "2i", 0.4827, 0.1896, 0.7014], ["Cl", "2i", 0.0144, 0.817, 0.8043], ["Cl", "2i", 0.0382, 0.2975, 0.7678], ["Cl", "2i", 0.4698, 0.705, 0.7435]], "relaxed_in": "r²SCAN+U+rVV10 (U = 3 eV on W)", "starting_structure": "a calculated one, made by putting other elements into a structure from the Materials Project or the Crystallography Open Database and relaxing it with the learned potential PET-OMat"}, "ground_state": {"method": "r²SCAN+U+rVV10", "program": "dft", "energy_above_hull_meV_per_atom": 30, "magnetic_order": "antiferromagnetic"}, "notes_on_the_results": {"notes": ["Electrons: 1.32 mₑ along b, 45.7 at 20° from a and 130 at 7° from the normal to the ab plane, with a harmonic mean of 3.80. Their density-of-states mass, with all bands and valleys, is 6.95 mₑ. At the edge's own wavevector, the next band of its spin lies 0.15 eV higher. Among the states within 0.1 eV of the edge, that vertical distance falls to about 0.09 eV.", "Holes: 3.37 mₑ at 6° from c, 12.4 at 26° from [111] and 260 at 8° from [1−10], with a harmonic mean of 7.87. Their density-of-states mass, with all bands and valleys, is 9.00 mₑ. At the edge's own wavevector, the next band of its spin lies 0.15 eV lower. Among the states within 0.1 eV of the edge, that vertical distance falls to about 0.11 eV.", "The magnetic cell is twice as large as the crystal's primitive cell. That folds the bands, so the next band can be the same one, brought from another wavevector.", "The remaining notes are on the crystal's structure and ground state.", "The crystal's relaxation began in space group C2/m with 10 atoms in the primitive cell, and didn't keep that symmetry.", "A U works against bonds between atoms of Mo or W, and favours moments in their place. In this crystal, atoms of Mo or W have moments, and their polyhedra share edges or faces. Not all such neighbours really bond. But if these do, their moments, their couplings and the gap may be false, and a form with shorter bonds may be more stable.", "The gap in r²SCAN+U+rVV10 may be too narrow, but a U on Mo or W can also open a gap in a crystal that is really a metal."], "on_the_method": {"known_error": "We have no test on magnets or on bands as narrow as its electrons' and holes', whose masses depend strongly on the functional and the U, and whose real carriers often hop as small polarons."}}, "run_times": {"this_property": ["r²SCAN+U+rVV10 single point with band energies, 6 runs (20 atoms, 90 k-points, spin-polarised): from 24 s (bands at 2 k-points) to 1.7 min (bands at 320 k-points) on 16 vCPUs, summing to 6.5 min.", "BoltzTraP2, band interpolation and Boltzmann transport (20 atoms, 8 bands, 508 irreducible k-points): 4 s on 4 vCPUs (AMD EPYC).", "Together these used 1.7 vCPU-hours."]}}